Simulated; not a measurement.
{"formula": "Sr2ZrO4", "space_group": "I4/mmm", "property": "electric field gradients and quadrupole couplings", "method": {"name": "r²SCAN", "program": "dft", "known_error": "In our tests on 74 crystals, 83 quadrupole couplings of various elements lay typically 10% from the measured ones, and within 25% four times in five, though small ones can be far off."}, "notes": ["The gradients are for atoms at rest. Vzz is the tensor's principal value of largest size. A coupling is the size of eQVzz/h, for the isotope's tabulated quadrupole moment Q (Stone, IAEA, INDC(NDS)-0833, 2021). A site's number counts its element's sites in the structure's order.", "The remaining notes are on the crystal's structure and ground state.", "The gap in r²SCAN is typically 20 to 30% too narrow, by our tests."], "caution": "The crystal's structure or ground state is in some doubt; see the notes after the results.", "structure": {"cell": {"a": 4.12, "c": 12.752}, "sites": [["Sr", "4e", 0, 0, 0.3528], ["Zr", "2a", 0, 0, 0], ["O", "4c", 0, 0.5, 0], ["O", "4e", 0, 0, 0.1653]], "relaxed_in": "r²SCAN", "starting_structure": "a calculated one from the Materials Project"}, "values": {"sites": {"Sr": {"Vzz_1e21_V_per_m2": -7.53, "asymmetry": 0.0, "isotope": "87Sr", "quadrupole_coupling_size_MHz": 55.5, "highest_NQR_line_MHz": 9.26}, "Zr": {"Vzz_1e21_V_per_m2": 1.17, "asymmetry": 0.0, "isotope": "91Zr", "quadrupole_coupling_size_MHz": 4.98, "highest_NQR_line_MHz": 1.49}, "O1": {"Vzz_1e21_V_per_m2": -2.22, "asymmetry": 0.56, "Vzz_axis": "at right angles to c (towards a neighbouring Zr)", "isotope": "17O", "quadrupole_coupling_size_MHz": 1.38, "highest_NQR_line_MHz": 0.391}, "O2": {"Vzz_1e21_V_per_m2": -3.28, "asymmetry": 0.0, "Vzz_axis": "along c (towards a neighbouring Zr)", "isotope": "17O", "quadrupole_coupling_size_MHz": 2.03, "highest_NQR_line_MHz": 0.608}}}, "ground_state": {"method": "r²SCAN", "program": "dft", "energy_above_hull_meV_per_atom": 34, "magnetic_order": "none"}, "notes_on_the_results": {"notes": ["By Löwdin's projections, O1's p orbital along the axis of Vzz holds 1.66 electrons, and the two across it 1.67 each on average; O2's p orbital along the axis of Vzz holds 1.69 electrons, and the two across it 1.66 each on average. These counts move charge from anions to cations, so they compare only between sites with like neighbours, and to about 0.03 electron. In our tests an imbalance of under 0.2 electron followed the gradient poorly.", "The remaining notes are on the crystal's structure and ground state.", "Another structure of this formula, one built by analogy in space group P4_2/ncm, lies 20 meV per atom below the crystal."]}, "run_times": {"this_property": ["r²SCAN single point with electric field gradients (7 atoms, 400 k-points): 7 s on 4 vCPUs (AMD EPYC).", "r²SCAN single point (7 atoms, 400 k-points): 7 s on 4 vCPUs (AMD EPYC).", "Together these used 56 vCPU-seconds."]}}